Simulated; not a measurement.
{"formula": "MgPd3", "space_group": "Pm-3m", "property": "electric field gradients and quadrupole couplings", "method": {"name": "r²SCAN", "program": "our DFT code", "known_error": "In our tests on 74 crystals, 83 quadrupole couplings of various elements lay typically 10% from the measured ones, and within 25% four times in five, though small ones can be far off."}, "notes": ["The gradients are for atoms at rest. Vzz is the tensor's principal value of largest size. A coupling is the size of eQVzz/h, for the isotope's tabulated quadrupole moment Q (Stone, IAEA, INDC(NDS)-0833, 2021).", "The gradient at Pd is what is left of large parts that cancel. In our repeats of gradients over 0.3 × 10²¹ V/m² that passed our other checks, our DFT code's and VASP's sizes differed by over a quarter at 3 of 36 sites of Pd and 12 of 55 of Pt.", "The remaining notes are on the crystal's structure and ground state.", "A real form can lie above another if it is made at high pressure or temperature. DFT can also misrank two forms, as r²SCAN puts rutile above anatase, and hcp Co above bcc."], "caution": "The crystal's structure or ground state is in some doubt; see the notes after the results.", "structure": {"cell": {"a": 3.931}, "sites": [["Mg", "1a", 0, 0, 0], ["Pd", "3c", 0, 0.5, 0.5]], "relaxed_in": "r²SCAN", "starting_structure": "a calculated one from the Materials Project"}, "values": {"sites": {"Mg": {"Vzz_1e21_V_per_m2": 0.0}, "Pd": {"Vzz_1e21_V_per_m2": -4.35, "asymmetry": 0.0, "Vzz_axis": "along ⟨100⟩", "isotope": "105Pd", "quadrupole_coupling_size_MHz": 69.4, "highest_NQR_line_MHz": 20.8}}}, "ground_state": {"method": "r²SCAN", "program": "our DFT code", "energy_above_hull_meV_per_atom": 8, "magnetic_order": "none"}, "notes_on_the_results": {"notes": ["Among the atoms of Pd, Vzz lies along 3 different directions.", "By Löwdin's projections, Pd's d orbitals hold 9.48 electrons, and dxy + dx²−y² − (dxz + dyz)/2 − dz² is +0.08, with z along the axis of Vzz. These counts move charge from anions to cations, so they compare only between sites with like neighbours, and to about 0.03 electron. A positive imbalance makes Vzz more positive, but uneven p orbitals, which aren't counted, often outweigh it.", "The remaining notes are on the crystal's structure and ground state.", "The crystal lies 8 meV per atom above another structure of this formula, one from the Materials Project in space group I4/mmm."]}, "run_times": {"this_property": ["Our DFT code, r²SCAN single point with electric field gradients, 2 runs (4 atoms): 8 s (6,912 k-points) and 16 s (16,000 k-points) on 4 vCPUs (AMD EPYC).", "Our DFT code, r²SCAN single point (4 atoms, 3,456 k-points): 7 s on 4 vCPUs (AMD EPYC).", "Together these used 2.1 vCPU-minutes."]}}